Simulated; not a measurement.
{"material": "amorphous SiO₂/largely crystalline HfO₂ with an oxide layer of 75% Sr and 25% Mo", "family": "dipole layers between amorphous silica and largely crystalline hafnia", "design": {"dopant": "Sr", "codopant": "Mo", "share": 25}, "added_cations_1e14_per_cm2": {"Mo": 1.81, "Sr": 5.44}, "method": "Learned potentials made this structure. NEP89 quenched the two films, and PET-MAD relaxed them, and then, with every mass set to 25 u, melted the middle of the stack at 5000 K, held it at 3200 K for 4.5 ps, cooled it to 1400 K in 9 ps and then to 100 K, and relaxed it. r²SCAN at 500 eV (PAW, Γ point, dipole correction) then relaxed it for up to 12 steps, towards 0.12 eV/Å. Atoms tagged 0 stayed where the potentials put them, and those tagged 2 moved as one body. The undoped stacks' and crystalline oxides' values were calculated beforehand in the DFT code, with the same PAW files. A threshold shift is the vacuum step of a blank, which is the same stack with a layer of HfO₂, less this stack's.", "check_against_measurements": "This method missed its check: for six elements, differences between mean shifts were 0.32 V off, where 0.25 was allowed and predicting no change gives 0.44. That supports a large change's direction, and not its size. The other quantities are unchecked. No measured shift was compared for Mo. Measured with Sr alone, in other stacks: the most negative of five caps of unknown dose (Kirsch et al., Applied Physics Letters, 2008), whose shifts were 0.25 to 0.6 V in size (Sivasubramani et al., VLSI Symposium 2007).", "limits": "There is no silicon channel, gate metal or fixed charge, and the layer was put at the interface by hand. The potentials have no explicit long-range electrostatics. PET-MAD's energies favour large dipoles more than r²SCAN's do, so it probably exaggerates differences between layers. The slab's free faces can set its gap. The melt's height is fixed by an assumed volume for each oxide, which the added thickness mostly repeats.", "note": "This is one small glass. Its step scatters from glass to glass by 0.6 to 1.2 V, depending on the layer, so only the mean of many is a prediction. A state's shares are as the DFT code divides it among the atoms, and another division would give other shares.", "zero_of_the_shifts": "The blank only adds HfO₂ to HfO₂, which should shift nothing, yet its vacuum step lies 0.26 ± 0.05 V from that of the stack with no layer, for an unknown cause. So the zero of these shifts is unsure by about that much, and those from the blank were mostly more negative than the measured ones.", "threshold_shift_of_all_cells_V": {"mean": -0.851, "standard_error": 0.081, "cells": 127, "mean_from_the_stack_with_no_layer": -0.588}, "r2SCAN": {"vacuum_step_hafnia_less_silica_eV": -1.575, "slab_gap_eV": 2.73, "highest_filled_state_shares": {"Si": 0.04, "O": 0.95, "Hf": 0.0, "Sr": 0.01, "Mo": 0.0}, "lowest_empty_state_shares": {"Si": 0.01, "O": 0.38, "Hf": 0.02, "Sr": 0.02, "Mo": 0.57}, "threshold_shift_V": 0.031, "largest_force_left_eV_per_angstrom": 0.101, "dopants": {"Mo": {"effective_coordination_number": 4.13, "oxygen_bond_angstrom": 1.792, "share_of_its_oxygens_on_Si": 0.11, "share_of_its_oxygens_on_Hf": 0.22}, "Sr": {"effective_coordination_number": 4.64, "oxygen_bond_angstrom": 2.505, "share_of_its_oxygens_on_Si": 0.28, "share_of_its_oxygens_on_Hf": 0.48}}, "Si_O_Si_bridges": 46, "oxygens_on_one_Si": 4, "O_O_bonds": 0}, "structure_from_the_learned_potentials": {"cell_angstrom": [10.5, 10.5, 30.0], "elements": "Si O Si Si Si O O O O Si O O Si O O O O O Si O O Si O O Si Si O Si O Si O O O O Si O O Si O Si O O O Si Si O Si Si Si O Si O O O Si O O O O O O O O Si O O O O O Si O O Hf O Hf O O O O O O Hf O O O Hf Hf O Hf O O Hf Hf Hf O O Hf O Hf O O Hf Hf Hf O Hf O O O Hf O O Hf Hf Hf O O O O O O Hf O O Hf O O O O O O O O O O Hf O O Hf Hf O O O O O O O O O Sr O O O Sr O Sr O Sr Sr O Mo O Sr Mo", "tags": "00001001110001000001110011011001110110111000011011000011100110111100100022121212221221212222211121112112212222112212212112211122222111111211111111111111111111111111", "positions_angstrom": [[8.664, 9.329, 6.438], [10.185, 8.838, 6.377], [7.684, 6.596, 6.291], [7.259, 2.282, 8.717], [8.709, 8.955, 11.303], [2.057, 10.131, 6.359], [5.978, 1.662, 7.923], [2.744, 5.343, 11.327], [4.227, 7.315, 12.17], [1.801, 1.778, 9.119], [9.453, 3.037, 5.444], [3.985, 9.291, 7.834], [4.941, 5.082, 6.464], [9.923, 9.132, 10.267], [10.035, 4.465, 7.693], [1.264, 8.725, 8.423], [8.048, 9.364, 7.958], [1.68, 3.224, 8.49], [7.469, 8.053, 8.758], [3.423, 9.791, 12.754], [3.564, 7.307, 9.657], [1.828, 9.784, 12.461], [6.226, 5.941, 5.948], [8.746, 0.332, 5.828], [5.354, 4.371, 9.396], [3.954, 6.327, 10.911], [8.416, 2.32, 7.602], [8.418, 1.448, 11.398], [4.393, 3.185, 9.746], [5.539, 1.998, 6.378], [4.389, 0.881, 6.107], [9.859, 6.92, 14.747], [0.491, 6.124, 12.488], [7.594, 1.348, 9.989], [3.386, 0.126, 7.149], [2.08, 1.916, 10.73], [0.474, 4.888, 10.15], [2.026, 5.938, 6.312], [8.366, 10.406, 11.935], [4.681, 8.878, 12.152], [6.898, 3.794, 9.197], [6.88, 1.986, 5.455], [7.811, 8.13, 5.69], [4.512, 8.522, 9.136], [0.859, 4.606, 8.607], [0.589, 0.687, 9.003], [0.912, 2.05, 11.872], [1.22, 8.806, 6.801], [1.201, 4.994, 11.602], [5.308, 5.512, 10.59], [9.922, 4.499, 6.064], [8.8, 5.603, 5.669], [1.813, 5.718, 7.913], [5.887, 7.891, 8.617], [10.399, 7.384, 13.329], [0.466, 2.562, 15.358], [5.988, 9.116, 12.971], [4.932, 5.23, 8.068], [3.539, 5.602, 5.846], [1.813, 9.66, 10.834], [4.11, 9.242, 16.535], [0.9, 5.006, 5.548], [4.764, 9.413, 10.528], [0.759, 9.675, 9.605], [7.653, 8.179, 10.362], [9.052, 7.968, 12.542], [4.967, 3.49, 6.154], [1.839, 7.519, 6.059], [1.178, 0.766, 12.864], [8.409, 1.913, 6.031], [7.998, 6.759, 7.906], [3.024, 1.074, 8.392], [6.294, 5.257, 23.03], [7.406, 3.507, 22.739], [1.766, 1.67, 19.111], [10.127, 0.005, 22.542], [3.065, 3.136, 19.719], [7.736, 1.758, 24.553], [5.575, 3.408, 15.506], [4.927, 1.754, 24.505], [10.126, 3.5, 22.538], [3.63, 0.004, 24.128], [3.548, 4.974, 17.448], [2.158, 0.004, 22.736], [7.407, 0.009, 22.74], [10.107, 3.693, 20.414], [1.042, 1.754, 23.019], [2.538, 1.6, 17.206], [1.044, 8.754, 23.021], [2.485, 8.755, 24.551], [2.485, 1.757, 24.545], [8.882, 3.504, 24.126], [1.044, 5.253, 23.02], [7.472, 5.111, 19.131], [8.272, 3.284, 19.758], [7.558, 4.638, 14.111], [6.295, 8.758, 23.028], [5.667, 1.78, 20.766], [0.052, 7.111, 20.29], [9.188, 5.606, 19.942], [4.878, 0.007, 22.545], [2.275, 5.022, 18.934], [9.96, 10.204, 20.292], [8.881, 0.007, 24.128], [7.738, 5.255, 24.556], [7.125, 1.706, 18.986], [10.179, 1.755, 24.498], [4.928, 5.256, 24.504], [2.156, 7.004, 22.738], [6.291, 1.758, 23.029], [6.027, 8.767, 20.975], [5.725, 0.213, 18.542], [3.63, 7.003, 24.13], [3.628, 3.504, 24.128], [4.833, 10.302, 20.247], [10.125, 7.003, 22.538], [4.928, 8.754, 24.501], [0.961, 8.801, 20.953], [2.485, 5.254, 24.55], [5.507, 6.657, 16.036], [8.248, 0.56, 20.076], [8.884, 7.005, 24.129], [7.738, 8.761, 24.555], [5.845, 3.673, 18.708], [4.788, 3.659, 20.46], [0.552, 1.815, 20.809], [4.877, 7.005, 22.545], [10.18, 5.252, 24.495], [4.877, 3.505, 22.546], [2.157, 3.506, 22.733], [10.18, 8.75, 24.497], [1.284, 6.773, 18.722], [0.371, 0.248, 18.584], [9.312, 8.453, 19.578], [2.983, 0.298, 19.803], [5.582, 8.276, 17.26], [0.986, 5.179, 20.901], [7.406, 7.008, 22.745], [5.461, 4.841, 16.819], [5.073, 7.06, 20.38], [5.227, 2.941, 12.93], [4.216, 8.43, 19.211], [1.031, 10.269, 15.687], [7.034, 9.084, 16.238], [7.594, 4.987, 17.179], [9.976, 1.852, 11.18], [3.716, 5.539, 20.269], [6.163, 6.68, 18.72], [7.776, 1.671, 17.224], [7.09, 7.407, 14.268], [7.291, 1.569, 14.594], [0.715, 3.592, 18.707], [1.049, 3.569, 12.424], [4.601, 1.458, 11.146], [7.76, 2.574, 12.287], [5.334, 0.795, 15.981], [0.997, 8.611, 13.191], [8.991, 0.03, 16.23], [9.466, 4.617, 15.662], [6.212, 5.226, 20.898], [1.773, 1.378, 15.576], [3.167, 1.505, 14.554], [2.166, 8.994, 17.874], [6.682, 3.07, 13.883]]}, "structure_after_r2SCAN": {"cell_angstrom": [10.5, 10.5, 30.0], "elements": "Si O Si Si Si O O O O Si O O Si O O O O O Si O O Si O O Si Si O Si O Si O O O O Si O O Si O Si O O O Si Si O Si Si Si O Si O O O Si O O O O O O O O Si O O O O O Si O O Hf O Hf O O O O O O Hf O O O Hf Hf O Hf O O Hf Hf Hf O O Hf O Hf O O Hf Hf Hf O Hf O O O Hf O O Hf Hf Hf O O O O O O Hf O O Hf O O O O O O O O O O Hf O O Hf Hf O O O O O O O O O Sr O O O Sr O Sr O Sr Sr O Mo O Sr Mo", "tags": "00001001110001000001110011011001110110111000011011000011100110111100100022121212221221212222211121112112212222112212212112211122222111111211111111111111111111111111", "positions_angstrom": [[8.664, 9.329, 6.438], [10.185, 8.838, 6.377], [7.684, 6.596, 6.291], [7.259, 2.282, 8.717], [8.743, 8.982, 11.254], [2.057, 10.131, 6.359], [5.978, 1.662, 7.923], [2.808, 5.387, 11.374], [4.299, 7.402, 12.163], [1.834, 1.792, 9.144], [9.453, 3.037, 5.444], [3.985, 9.291, 7.834], [4.941, 5.082, 6.464], [9.915, 9.144, 10.187], [10.035, 4.465, 7.693], [1.264, 8.725, 8.423], [8.048, 9.364, 7.958], [1.68, 3.224, 8.49], [7.469, 8.053, 8.758], [3.47, 9.895, 12.725], [3.565, 7.317, 9.671], [1.874, 9.872, 12.456], [6.226, 5.941, 5.948], [8.746, 0.332, 5.828], [5.366, 4.379, 9.409], [4.006, 6.377, 10.937], [8.416, 2.32, 7.602], [8.373, 1.467, 11.414], [4.455, 3.178, 9.863], [5.539, 1.998, 6.378], [4.389, 0.881, 6.107], [9.952, 7.075, 14.745], [0.572, 6.21, 12.48], [7.685, 1.348, 9.953], [3.386, 0.126, 7.149], [2.068, 1.972, 10.754], [0.524, 4.915, 10.163], [2.026, 5.938, 6.312], [8.435, 10.421, 11.934], [4.727, 8.975, 12.103], [6.905, 3.797, 9.189], [6.88, 1.986, 5.455], [7.811, 8.13, 5.69], [4.512, 8.522, 9.136], [0.859, 4.606, 8.607], [0.591, 0.727, 9.046], [0.911, 2.127, 11.901], [1.22, 8.806, 6.801], [1.258, 5.054, 11.61], [5.341, 5.547, 10.578], [9.922, 4.499, 6.064], [8.8, 5.603, 5.669], [1.813, 5.718, 7.913], [5.887, 7.891, 8.617], [10.488, 7.472, 13.313], [0.801, 2.801, 15.429], [6.034, 9.294, 12.904], [4.932, 5.23, 8.068], [3.539, 5.602, 5.846], [1.797, 9.68, 10.845], [4.562, 9.721, 16.747], [0.9, 5.006, 5.548], [4.766, 9.462, 10.491], [0.773, 9.699, 9.594], [7.659, 8.191, 10.363], [9.151, 8.021, 12.493], [4.967, 3.49, 6.154], [1.839, 7.519, 6.059], [1.223, 0.845, 12.88], [8.409, 1.913, 6.031], [7.998, 6.759, 7.906], [3.024, 1.074, 8.392], [6.994, 5.912, 23.221], [8.106, 4.162, 22.93], [2.444, 2.301, 19.305], [10.827, 0.66, 22.733], [3.754, 3.762, 19.934], [8.437, 2.413, 24.744], [6.026, 3.858, 15.722], [5.628, 2.409, 24.696], [10.826, 4.155, 22.729], [4.33, 0.659, 24.32], [4.156, 5.54, 17.696], [2.858, 0.658, 22.928], [8.108, 0.664, 22.931], [10.76, 4.325, 20.608], [1.742, 2.409, 23.21], [3.058, 2.109, 17.288], [1.744, 9.409, 23.212], [3.186, 9.41, 24.742], [3.185, 2.412, 24.736], [9.582, 4.159, 24.318], [1.744, 5.908, 23.211], [8.12, 5.764, 19.287], [8.925, 3.954, 19.928], [7.968, 4.74, 14.023], [6.995, 9.413, 23.219], [6.406, 2.436, 20.965], [0.682, 7.748, 20.526], [9.85, 6.242, 20.088], [5.578, 0.662, 22.736], [2.916, 5.649, 19.202], [10.604, 10.853, 20.529], [9.581, 0.662, 24.319], [8.439, 5.91, 24.747], [7.857, 2.399, 19.047], [10.88, 2.41, 24.689], [5.628, 5.911, 24.695], [2.856, 7.659, 22.929], [6.992, 2.412, 23.22], [6.722, 9.421, 21.159], [6.394, 0.977, 18.672], [4.331, 7.658, 24.321], [4.328, 4.159, 24.32], [5.587, 10.993, 20.416], [10.825, 7.658, 22.729], [5.628, 9.409, 24.692], [1.658, 9.434, 21.133], [3.185, 5.909, 24.741], [6.007, 7.129, 16.195], [8.934, 1.253, 20.179], [9.584, 7.66, 24.32], [8.438, 9.416, 24.746], [6.498, 4.277, 18.886], [5.477, 4.288, 20.664], [1.258, 2.472, 21.016], [5.577, 7.66, 22.736], [10.88, 5.908, 24.686], [5.577, 4.16, 22.737], [2.857, 4.161, 22.924], [10.88, 9.405, 24.688], [1.931, 7.39, 18.972], [1.094, 0.853, 18.881], [9.918, 9.097, 19.897], [3.736, 0.976, 19.973], [6.075, 8.748, 17.397], [1.641, 5.808, 21.105], [8.106, 7.663, 22.936], [6.02, 5.32, 17.011], [5.747, 7.712, 20.573], [5.316, 3.487, 13.214], [4.915, 9.085, 19.399], [1.402, 10.628, 15.983], [7.438, 9.622, 16.34], [8.125, 5.574, 17.326], [9.91, 2.002, 11.34], [4.399, 6.178, 20.49], [6.795, 7.313, 18.887], [8.664, 2.463, 17.327], [7.372, 7.926, 14.367], [7.419, 1.835, 14.765], [1.389, 4.2, 18.924], [1.11, 3.641, 12.455], [4.669, 1.756, 11.617], [7.469, 2.457, 12.267], [5.544, 1.332, 16.302], [1.072, 8.71, 13.235], [9.309, 0.647, 16.066], [9.759, 4.787, 15.786], [6.909, 5.876, 21.07], [2.15, 1.702, 15.748], [3.423, 1.693, 14.569], [2.737, 9.581, 18.252], [6.873, 3.351, 13.98]]}, "run_times": ["melt and quench of 2 cells with the learned potential PET-MAD, 64 runs (164 atoms): 2,013 to 4,847 s each on 4 vCPUs (AMD EPYC, Intel Xeon).", "r²SCAN relaxation, 128 runs (164 atoms): 104 to 1,006 s each on 16 vCPUs (AMD EPYC, Intel Xeon).", "HSE06 single point, 4 runs (164 atoms): 482 to 941 s each on 16 vCPUs (AMD EPYC, Intel Xeon)."]}